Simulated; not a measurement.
{"formula": "MnAl", "space_group": "I4_1/amd", "property": "optical response and colour of a metal", "method": {"name": "r²SCAN", "program": "dft", "known_error": "In our tests on 21 metals, its reflectance near 633 nm missed the measured one by 4 percentage points in the median, but by 19 to 28 in copper, TiN and AuAl₂, and in an earlier test by 38 in VN."}, "notes": ["The spectrum is that of independent particles, without local fields or spin–orbit coupling. The free electrons' damping isn't calculated, but taken as 0.1 eV. The transitions between bands are smeared by 0.1 eV, and their lifetimes, which would smooth peaks and dips, are left out.", "A reflectance is a flat surface's at normal incidence, and the colour is that of its mirror reflection in daylight. They and ε are means over polarisations. The film is free-standing and has that mean ε, and the sunlight is AM1.5G. The sphere is far smaller than the wavelength, and a value for a range is a mean over photon energy.", "These are the figures of the magnetic order that is given, and can change much with that order. The plasma energy and colour can be far off if the moments are false.", "The lowest plasmon is taken as the first energy at which ε₁ rises through zero with an ε₂ under 2, or under 5 if that zero is sharp. The strongest peak of energy loss can lie far higher. Over 8 eV ε₁ often grazes zero, so the plasmon can be many eV wide, and another zero could have counted. Its energy hasn't been tested against measurement.", "The remaining notes are on the crystal's structure and ground state.", "r²SCAN can give a metal moments that are too large, or that the real one lacks, and can choose the wrong order.", "r²SCAN's large moments on Mn made several metals' volumes over 5% too large in our tests."], "caution": "The crystal's structure or ground state is in some doubt; see the notes after the results.", "values": {"unscreened_plasma_energy_of_free_electrons_eV": 4.63, "least_unscreened_plasma_energy_over_polarisations_eV": 3.48, "polarisation_of_plasmon_and_onset": "across c", "lowest_plasmon_eV": 17.49, "interband_onset_eV": null, "reflectance_percent": {"450 nm": 49, "550 nm": 51, "633 nm": 55, "650 nm": 56}, "permittivity_at_633_nm": {"ε1": -3.0, "ε2": 18}, "interband_ε2": {"0.5 eV": 31, "0.75 eV": 32, "1 eV": 30, "1.25 eV": 27, "1.5 eV": 23, "2 eV": 17, "3 eV": 13, "5 eV": 8.4}, "plasmonic_quality_−ε1/ε2_at_633_nm": 0.16, "colour_CIELAB": {"L*": 77, "a*": 2, "b*": 3, "C*": 4}, "sunlight_absorbed_by_an_opaque_piece_percent": 43, "daylight_through_a_10_nm_film_percent": 28, "width_of_hyperbolic_range_eV": 0.0, "absorption_of_a_small_sphere_in_water_um2_per_um3": {"400 to 700 nm": 17, "700 to 1350 nm": 5.5}, "mean_interband_ε2_from_800_to_2500_nm": 29}, "structure": {"origin_choice": 2, "cell": {"a": 3.673, "c": 8.257}, "sites": [["Mn", "4a", 0, 0.75, 0.125], ["Al", "4b", 0, 0.25, 0.375]], "relaxed_in": "r²SCAN", "starting_structure": "a calculated one from the Alexandria database"}, "ground_state": {"method": "r²SCAN", "program": "dft", "energy_above_hull_meV_per_atom": 37, "magnetic_order": "ferromagnetic"}, "notes_on_the_results": {"notes": ["The free electrons' plasma energy is 4.63 eV (5.1 across c and 3.5 along c). The plasmon is given for light polarised across c, where the crystal conducts best. That polarisation's ε₁ first rises through zero at 2.14 eV, but with an ε₂ of 16 that is too damped to count as a plasmon. The lowest zero that is sharp, or has little loss, is the plasmon at 17.49 eV.", "Up to 8 eV, the mean ε₂ of the transitions between bands has a local peak of 13 at 6.3 eV. For light polarised across c, the ε₂ of the transitions between bands is already over 1 at 0.3 eV, the lowest energy that is looked at, so no onset is given. A clear window, in which it stays under 1 just above the plasmon, is looked for only where the plasmon lies under 5 eV.", "At 633 nm, depending on the polarisation, it reflects 53% across c and 60% along c, a contrast of 6 points by the unrounded values.", "The absorption of a small sphere of it in water has no strong, clear peak between 0.5 and 5 eV, but rises to 47 μm² per μm³ by 5 eV. The sphere's plasmon needs ε₁ near −3.5 and a small ε₂.", "From 0.54 eV to 1.56 eV, ε₁ is negative for one polarisation and positive for another, and that is the widest of several such stretches. But to count as hyperbolic it has to be larger in size than ε₂ in both, and no such range is 0.05 eV wide. Within that stretch it comes nearest at 0.75 eV, where ε is −27 + 39i across c and 17 + 33i along c.", "The remaining notes are on the crystal's structure and ground state.", "The crystal lies 37 meV per atom above another structure of this formula, one from the Materials Project in space group P4/mmm."]}, "run_times": {"this_property": ["r²SCAN single point with independent-particle optics (4 atoms, 3,888 k-points, 972-point k-mesh for the optics, 50 bands, k·p interpolation between the k-points, spin-polarised): 89 s on 4 vCPUs (Intel Xeon)."]}}